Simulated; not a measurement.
{"formula": "YPd2Au4", "space_group": "I4/mmm", "property": "plasma frequency and Fermi velocity", "method": {"name": "r²SCAN", "program": "The DFT code and BoltzTraP2 26.3.1", "known_error": "In our tests on 28 metals, its plasma frequencies missed the measured ones by 13% in the median and were mostly too high, most of all in the magnets Fe and FeSn, at 1.7 and 2.6 times the measured."}, "notes": ["BoltzTraP2 interpolated the bands from 150 irreducible k-points. The sums over the Fermi surface are at 300 K, without spin–orbit coupling. The plasma frequency is Drude's, unscreened. All electrons are taken to have one mean free path λ, which isn't calculated. Correlations that make electrons heavier are left out."], "structure": {"cell": {"a": 6.937, "c": 5.357}, "sites": [["Y", "2a", 0, 0, 0], ["Pd", "4d", 0, 0.5, 0.25], ["Au", "8h", 0.3006, 0.3006, 0]], "relaxed_in": "r²SCAN", "starting_structure": "a calculated one from the Alexandria database"}, "values": {"plasma_frequency_eV": 4.47, "rms_fermi_velocity_1e5_m_per_s": 5.67, "resistivity_times_mean_free_path_1e-16_ohm_m2": 15.2, "lowest_plasma_frequency_eV": 3.42, "highest_plasma_frequency_eV": 4.91, "resistivity_times_mean_free_path_along_best_axis_1e-16_ohm_m2": 12.9, "resistivity_times_mean_free_path_along_worst_axis_1e-16_ohm_m2": 23.9}, "ground_state": {"method": "r²SCAN", "program": "dft", "energy_above_hull_meV_per_atom": 38, "magnetic_order": "none"}, "notes_on_the_results": {"notes": ["The plasma frequency is 4.91 eV in the ab plane and 3.42 along c, with a root mean square of 4.47. On their own k-mesh, these sums have 0.44 states per eV and atom at the Fermi level.", "The resistivity times λ is 12.9 × 10⁻¹⁶ Ω m² in the ab plane and 23.9 along c, with a harmonic mean of 15.2."]}, "run_times": {"this_property": ["r²SCAN single point with band energies, 2 runs (7 atoms, 320 k-points): 15 s (bands at 75 k-points) and 20 s (bands at 150 k-points) on 4 vCPUs (AMD EPYC).", "r²SCAN single point with band energies (7 atoms, 320 k-points, bands at 320 k-points): 16 s on 16 vCPUs (AMD EPYC).", "BoltzTraP2, band interpolation and Boltzmann transport, 2 runs (7 atoms, 5 bands): 7 s (75 irreducible k-points) and 8 s (150 irreducible k-points) on 4 vCPUs (Intel Xeon).", "Together these used 7.6 vCPU-minutes."]}}